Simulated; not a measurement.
{"formula": "Ca2Ni3RhSi4", "space_group": "P-4m2", "property": "electric field gradients and quadrupole couplings", "method": {"name": "r²SCAN", "program": "our DFT code", "known_error": "In our tests on 74 crystals, 83 quadrupole couplings of various elements lay typically 10% from the measured ones, and within 25% four times in five, though small ones can be far off."}, "notes": ["The gradients are for atoms at rest. Vzz is the tensor's principal value of largest size. A coupling is the size of eQVzz/h, for the isotope's tabulated quadrupole moment Q (Stone, IAEA, INDC(NDS)-0833, 2021). A site's number counts its element's sites in the structure's order."], "caution": "Some of these results are doubtful; see the notes after them.", "structure": {"cell": {"a": 3.931, "c": 9.839}, "sites": [["Ca", "2g", 0, 0.5, 0.2582], ["Ni", "1a", 0, 0, 0], ["Ni", "2g", 0, 0.5, 0.6264], ["Rh", "1b", 0.5, 0.5, 0], ["Si", "1c", 0.5, 0.5, 0.5], ["Si", "1d", 0, 0, 0.5], ["Si", "2g", 0, 0.5, 0.8658]], "relaxed_in": "r²SCAN", "starting_structure": "a calculated one from the Alexandria database"}, "values": {"sites": {"Ca": {"Vzz_1e21_V_per_m2": 0.94, "asymmetry": 0.14, "Vzz_axis": "along c", "isotope": "43Ca", "quadrupole_coupling_size_MHz": 0.93, "highest_NQR_line_MHz": 0.199}, "Ni1": {"Vzz_1e21_V_per_m2": -1.29, "asymmetry": 0.0, "isotope": "61Ni", "quadrupole_coupling_size_MHz": 5.06, "highest_NQR_line_MHz": 2.53}, "Ni2": {"Vzz_1e21_V_per_m2": -1.49, "asymmetry": 0.05, "isotope": "61Ni", "quadrupole_coupling_size_MHz": 5.82, "highest_NQR_line_MHz": 2.91}, "Rh": {"Vzz_1e21_V_per_m2": -0.57, "asymmetry": 0.0}, "Si1": {"Vzz_1e21_V_per_m2": -3.67, "asymmetry": 0.0}, "Si2": {"Vzz_1e21_V_per_m2": -3.58, "asymmetry": 0.0}, "Si3": {"Vzz_1e21_V_per_m2": -1.66, "asymmetry": 0.79}}}, "ground_state": {"method": "r²SCAN", "program": "our DFT code", "energy_above_hull_meV_per_atom": 23, "magnetic_order": "none"}, "notes_on_the_results": {"notes": ["The gradient at Ni1 and Ni2 is less sure than the known error says. In our repeats of gradients over 0.3 × 10²¹ V/m² that passed our other checks, our DFT code's and VASP's sizes differed by over a quarter at 17 of 48 sites of Ni and 12 of 44 of Ir, against 4% of all others.", "At Ni1, Ni2, Rh, Si1, Si2 and Si3, a coarser mesh of k-points may change the gradient by up to a quarter, or by 0.04 × 10²¹ V/m² where it is small."]}, "run_times": {"this_property": ["Our DFT code, r²SCAN single point with electric field gradients (10 atoms, 2,700 k-points): 42 s on 16 vCPUs (Intel Xeon).", "Our DFT code, r²SCAN single point with electric field gradients (10 atoms, 1,280 k-points): 66 s on 4 vCPUs (Intel Xeon).", "Together these used 16 vCPU-minutes."]}}